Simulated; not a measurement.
{"formula": "SrScPt2Zn", "space_group": "I-4m2", "property": "optical response and colour of a metal", "method": {"name": "r²SCAN", "program": "dft", "known_error": "In our tests on 21 metals, its reflectance near 633 nm missed the measured one by 4 percentage points in the median, but by 19 to 28 in copper, TiN and AuAl₂, and in an earlier test by 38 in VN."}, "notes": ["The spectrum is that of independent particles, without local fields or spin–orbit coupling. The free electrons' damping isn't calculated, but taken as 0.1 eV. The transitions between bands are smeared by 0.1 eV, and their lifetimes, which would smooth peaks and dips, are left out.", "A reflectance is a flat surface's at normal incidence, and the colour is that of its mirror reflection in daylight. They and ε are means over polarisations. The film is free-standing and has that mean ε, and the sunlight is AM1.5G. The sphere is far smaller than the wavelength, and a value for a range is a mean over photon energy. The dip is the lowest clear local minimum from 390 to 750 nm, and its place is only rough.", "The lowest plasmon is taken as the first energy at which ε₁ rises through zero with an ε₂ under 2, or under 5 if that zero is sharp. The strongest peak of energy loss can lie far higher. Over 8 eV ε₁ often grazes zero, so the plasmon can be many eV wide, and another zero could have counted. Its energy hasn't been tested against measurement."], "values": {"unscreened_plasma_energy_of_free_electrons_eV": 3.84, "least_unscreened_plasma_energy_over_polarisations_eV": 3.56, "polarisation_of_plasmon_and_onset": "along c", "lowest_plasmon_eV": 8.24, "interband_onset_eV": null, "reflectance_percent": {"450 nm": 42, "550 nm": 40, "633 nm": 46, "650 nm": 48}, "permittivity_at_633_nm": {"ε1": -0.66, "ε2": 11}, "dip_in_reflectance": {"wavelength_nm": 530, "reflectance_percent": 40}, "interband_ε2": {"0.5 eV": 45, "0.75 eV": 32, "1 eV": 24, "1.25 eV": 18, "1.5 eV": 18, "2 eV": 11, "3 eV": 11, "5 eV": 7.9}, "plasmonic_quality_−ε1/ε2_at_633_nm": 0.06, "colour_CIELAB": {"L*": 70, "a*": 3, "b*": 0, "C*": 3}, "sunlight_absorbed_by_an_opaque_piece_percent": 48, "daylight_through_a_10_nm_film_percent": 37, "width_of_hyperbolic_range_eV": 0.0, "absorption_of_a_small_sphere_in_water_um2_per_um3": {"400 to 700 nm": 19, "700 to 1350 nm": 7.8}, "mean_interband_ε2_from_800_to_2500_nm": 26}, "structure": {"cell": {"a": 4.211, "c": 11.95}, "sites": [["Sr", "2a", 0, 0, 0], ["Sc", "2c", 0, 0.5, 0.25], ["Pt", "4e", 0, 0, 0.387], ["Zn", "2d", 0, 0.5, 0.75]], "relaxed_in": "r²SCAN", "starting_structure": "a calculated one from the Alexandria database"}, "ground_state": {"method": "r²SCAN", "program": "dft", "energy_above_hull_meV_per_atom": 33, "magnetic_order": "none"}, "notes_on_the_results": {"notes": ["The free electrons' plasma energy is 3.84 eV (3.6 across c and 4.3 along c). The plasmon is given for light polarised along c, where the crystal conducts best. That polarisation's ε₁ first rises through zero at 1.75 eV, but with an ε₂ of 16 that is too damped to count as a plasmon. The lowest zero that is sharp, or has little loss, is the plasmon at 8.24 eV.", "For light polarised along c, the ε₂ of the transitions between bands is already over 1 at 0.3 eV, the lowest energy that is looked at, so no onset is given. A clear window, in which it stays under 1 just above the plasmon, is looked for only where the plasmon lies under 5 eV.", "At 633 nm, by axis, ε is −1.2 + 10i across c and 0.34 + 14i along c. Depending on the polarisation, it reflects 45% across c and 47% along c, a contrast of 2 points.", "Between 0.5 and 5 eV, a small sphere of it in water absorbs with its most prominent peak at 4.72 eV, where its cross-section for each volume is 85 μm² per μm³ and ε is −3.3 + 3.7i for the polarisation that absorbs most. The sphere's plasmon needs ε₁ near −3.5 and a small ε₂.", "From 2.68 eV to 4.35 eV, ε₁ is negative for one polarisation and positive for another, and that is the widest of several such stretches. But to count as hyperbolic it has to be larger in size than ε₂ in both, and no such range is 0.05 eV wide. Within that stretch it comes nearest at 4.04 eV, where ε is 3.2 + 9.1i across c and −6.3 + 8.7i along c."]}, "run_times": {"this_property": ["r²SCAN single point with independent-particle optics (5 atoms, 576 k-points, 87 bands, k·p interpolation between the k-points): 56 s on 4 vCPUs (AMD EPYC)."]}}